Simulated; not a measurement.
{"formula": "Ag6MnSe4", "space_group": "I-42m", "property": "magnetic ground state among collinear orders", "method": {"name": "r²SCAN", "program": "dft", "known_error": "On metals of V to Ni other than oxides and halides in our tests, it told rightly whether a magnet has a net moment or is an antiferromagnet in 82 of 96, made strong magnets' net moments 14% too large on average, and gave moments to 13 of 22 that have no magnetic order. Its competing phases and elements may have used any of our builds. Put on one zero, their energies agreed within 0.13 meV per atom in nine of ten, but about one magnetic run in fifty ended in another state."}, "notes": ["The moments are spins alone, and a site's is that within a sphere whose radius is about 0.4 of its atom's shortest bond.", "Plain r²SCAN's moments in the antiferromagnetic metals that we tested were about right where the measured ones are large, but 1 to 2 μB too high where those are about 2 μB or less. Plain r²SCAN also gives moments, small or large, to many metals that have no magnetic order."], "caution": "Some of these results are doubtful; see the notes after them.", "structure": {"cell": {"a": 6.344, "c": 11.561}, "sites": [["Ag", "4c", 0, 0.5, 0], ["Ag", "8i", 0.1609, 0.1609, 0.358], ["Mn", "2a", 0, 0, 0], ["Se", "8i", 0.2323, 0.2323, 0.1329]], "relaxed_in": "r²SCAN", "starting_structure": "a calculated one from the Alexandria database"}, "values": {"magnetic_order": "antiferromagnetic", "kind_of_order_is_decided_in_this_method": true, "net_moment_μB_per_formula_unit": 0.0, "site_moments_μB": {"Mn": [4.24, -4.24]}, "list_of_orders": [{"order": "the ground state's order (spins opposed in half of the Mn–Mn pairs at 6.34 Å and half at 7.32 Å)", "energy_meV_per_magnetic_atom": -4.8}, {"order": "spins opposed in none of the Mn–Mn pairs at 6.34 Å and all at 7.32 Å", "energy_meV_per_magnetic_atom": -4.2}, {"order": "spins opposed in all of the Mn–Mn pairs at 6.34 Å and half at 7.32 Å", "energy_meV_per_magnetic_atom": -0.9}, {"order": "parallel spins", "energy_meV_per_magnetic_atom": 0}]}, "ground_state": {"method": "r²SCAN", "program": "dft", "energy_above_hull_meV_per_atom": 51}, "notes_on_the_results": {"notes": ["By their coarse meshes of k-points, the list's energies can be several meV off.", "Spins are opposed in half of the Mn–Mn pairs at 6.34 Å and in half at 7.32 Å. The spins form alternating (101) layers, 5.6 Å apart. With its spins parallel, the net moment is 4.99 μB per formula unit, which counts the spin outside the spheres too.", "This is the lowest state found from four collinear starts. The list's distances and energies, per Mn, are from rougher runs with fewer k-points, on the structure relaxed from parallel spins. With the full k-points, and relaxed only where that promised a gain, this state lies 6.3 meV per Mn below parallel spins. Relaxing this order promised next to no gain, so its structure is the one to which the parallel start relaxed.", "The ground state's bands, in r²SCAN, touch or overlap only slightly, and that functional can close a real gap."]}}